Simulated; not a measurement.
{"formula": "C28H32CdN2O4P2S4", "space_group": "P-1", "property": "refractive index and optical absorption", "method": {"name": "r²SCAN+rVV10 by independent particles, moved to HSE06's gap, without excitons, local fields, phonons or spin–orbit coupling", "program": "dft", "known_error": "In our tests on 54 crystals with direct gaps over 1.2 eV, it missed the refractive index measured below the gap by 3% on average, while Abbe numbers were about a quarter too high, and absorption near the edge was often only half the measured."}, "notes": ["Local fields would lower the index and the absorption most for light polarised perpendicular to its chains.", "The onsets share the error of HSE06's gap. In our tests on 150 semiconductors to which it gave 1 to 4 eV, HSE06 missed the measured gap by 0.3 eV on average, and was up to about 1 eV too narrow in ionic ones.", "Coordinates of k are in the reciprocal axes of the conventional cell.", "The remaining notes are on the crystal's structure and ground state.", "The gap in r²SCAN+rVV10 is typically 20 to 30% too narrow, by our tests."], "caution": "Some of these results are doubtful; see the notes after them.", "values": {"refractive_index_at_long_wavelengths": 1.81, "electronic_permittivity": 3.28, "refractive_index_at_589_nm": 1.87, "refractive_index_at_589_nm_by_polarisation": {"at 17° from a": 1.74, "at 23° from b": 1.87, "at 29° from c": 1.98}, "birefringence_at_long_wavelengths": 0.206, "birefringence_at_589_nm": 0.242, "abbe_number": 19, "onset_of_direct_absorption_at_1_per_μm_eV": 2.87, "onset_above_band_gap_eV": 0.03, "onset_of_direct_absorption_at_10_per_μm_eV": 4.24, "direct_absorption_at_589_nm_per_μm": 0, "efficiency_of_an_ideal_solar_cell_0.5_μm_thick_by_direct_absorption_percent": 1.6}, "structure": {"cell": {"a": 7.952, "b": 9.931, "c": 10.213, "alpha": 92.29, "beta": 99.37, "gamma": 100.58}, "sites": [["N", "2i", 0.2241, 0.0077, 0.1915], ["H", "2i", 0.0087, 0.9071, 0.3776], ["H", "2i", 0.0971, 0.8211, 0.5978], ["H", "2i", 0.0613, 0.5327, 0.1739], ["H", "2i", 0.1271, 0.6097, 0.339], ["H", "2i", 0.1992, 0.2008, 0.2555], ["H", "2i", 0.2148, 0.6394, 1.0079], ["H", "2i", 0.2372, 0.6372, 0.8392], ["H", "2i", 0.2663, 0.5162, 0.2664], ["H", "2i", 0.3301, 0.5228, 0.9451], ["H", "2i", 0.2656, 0.8145, 0.1446], ["H", "2i", 0.3089, 0.536, 0.5034], ["H", "2i", 0.387, 0.2048, 0.4729], ["H", "2i", 0.3924, 0.4521, 0.7231], ["H", "2i", 0.4425, 0.2824, 0.0981], ["H", "2i", 0.4468, 0.8371, 0.9678], ["H", "2i", 0.4624, 0.8014, 0.3524], ["Cd", "1a", 0, 0, 0], ["C", "2i", 0.0084, 0.2384, 0.4743], ["C", "2i", 0.0588, 0.191, 0.5969], ["C", "2i", 0.0987, 0.3626, 0.439], ["C", "2i", 0.1314, 0.5219, 0.2724], ["C", "2i", 0.1979, 0.2671, 0.6883], ["C", "2i", 0.2604, 0.1142, 0.2822], ["C", "2i", 0.2381, 0.4395, 0.5287], ["C", "2i", 0.2855, 0.3916, 0.6531], ["C", "2i", 0.3038, 0.6266, 0.9395], ["C", "2i", 0.2974, 0.8994, 0.2198], ["C", "2i", 0.3673, 0.1155, 0.4038], ["C", "2i", 0.4065, 0.8923, 0.3385], ["C", "2i", 0.4432, 0.0019, 0.4355], ["C", "2i", 0.4692, 0.7318, 0.9708], ["P", "2i", 0.248, 0.2045, 0.8499], ["O", "2i", 0.0436, 0.3974, 0.3152], ["O", "2i", 0.4448, 0.2855, 0.8954], ["S", "2i", 0.1001, 0.2657, 0.9745], ["S", "2i", 0.2321, 0.001, 0.8344]], "relaxed_in": "r²SCAN+rVV10", "starting_structure": "a measured one from the Crystallography Open Database"}, "ground_state": {"method": "r²SCAN+rVV10", "program": "dft", "energy_above_hull_meV_per_atom": 193, "magnetic_order": "none"}, "notes_on_the_results": {"notes": ["Every transition is moved up by 0.78 eV, which makes the least direct gap 2.87 eV, as in HSE06. The band gap in HSE06 is 2.84 eV, and without phonons nothing is absorbed between the two.", "The transition across r²SCAN+rVV10's least direct gap, at the zone-boundary point k = (−0.5, 0.5, 0.5), is weak: its Kane energy 2|p|²/m is 0.02 eV, as a mean over polarisations. The first transition at that point whose mean Kane energy is 1 eV or more lies 2.01 eV higher.", "Some polarisation reaches 1 per μm at 2.87 eV, but from 2.96 to 3.33 eV none does, and only at 3.79 eV do they all. The first polarisation lies at 26° from c and the last at 49° from a, 60° apart. In between, the strongest absorption falls back to 0.00 per μm, at 3.09 eV.", "Up to 10 eV, the mean ε₂, smoothed, has peaks of 3.3 at 4.9 eV, 3.4 at 6.0 eV, 2.7 at 6.6 eV and 2.3 at 9.0 eV.", "Sunlight (AM1.5G) offers 2.8 mA/cm² above the band gap of 2.84 eV, of which a film 500 nm thick on a mirror, with no reflection at its front, absorbs 0.7. With only the radiative loss of a perfect absorber with that gap, a film's efficiency would be 1.6%.", "A weaker band lies below the main absorption, and the onset at 1 per μm may be either's."]}, "run_times": {"this_property": ["HSE06 single point with band energies (73 atoms, 12 k-points, bands at 6 k-points): 47 s on 32 vCPUs (AMD EPYC).", "r²SCAN+rVV10 single point with independent-particle optics, 2 runs (73 atoms, 24 k-points): 50 s (1 k-point for the optics, 96 empty bands) and 14 min (183 empty bands) on 16 vCPUs (AMD EPYC).", "Together these used 4.3 vCPU-hours."]}}